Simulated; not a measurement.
{"formula": "SrRuAsF", "space_group": "P4/nmm", "property": "relaxed structure and formation energy", "method": {"name": "r²SCAN", "program": "dft", "known_error": "On compounds other than oxides and halides in our tests, it missed measured formation enthalpies by 0.06 eV per atom and volumes by 1.6% on average. Its competing phases and elements may have used any of our builds. Put on one zero, their energies agreed within 0.13 meV per atom in nine of ten, but about one magnetic run in fifty ended in another state."}, "notes": ["A learned potential took the relaxation's first steps, and DFT finished it. No distortion of lower symmetry was looked for, except any that an order of spins or orbitals brings, so the crystal may be unstable against one.", "The hull is built from a list of measured and predicted phases of these elements, in the same method. Most of those were relaxed by a learned potential and then loosely by DFT, which in a few left the potential's cell as it was.", "In our tests the cohesive energies of 22 transition metals missed by 0.4 eV per atom on average, and a compound carries its elements' errors in proportion.", "The states at the Fermi level are averaged over about 0.1 eV.", "The formation energy is relative to fcc Sr (ferromagnetic in r²SCAN, unlike the real metal; the moments lower that metal by about 8 meV per Sr atom), hcp Ru, black As (not its usual form) and F₂ molecules.", "Our list of phases has no other structure of this formula, so none was compared."], "structure": {"origin_choice": 2, "cell": {"a": 4.126, "c": 8.619}, "sites": [["Sr", "2c", 0.25, 0.25, 0.3402], ["Ru", "2a", 0.75, 0.25, 0], ["As", "2c", 0.25, 0.25, 0.8514], ["F", "2b", 0.75, 0.25, 0.5]], "relaxed_in": "r²SCAN", "before_relaxation": {"source": "a calculated one from the Alexandria database", "space_group": "P4/nmm", "origin_choice": 2, "cell": {"a": 4.174, "c": 8.649}, "sites": [["Sr", "2c", 0.25, 0.25, 0.3387], ["Ru", "2a", 0.75, 0.25, 0], ["As", "2c", 0.25, 0.25, 0.8511], ["F", "2b", 0.75, 0.25, 0.5]]}}, "values": {"formation_energy_eV_per_atom": -2.109, "energy_above_hull_meV_per_atom": 0, "cohesive_energy_eV_per_atom": 5.07, "band_gap_eV": 0.0, "states_at_fermi_level_per_eV_per_atom": 0.2, "unenhanced_sommerfeld_coefficient_mJ_per_K2_per_mol_of_atoms": 0.47, "density_g_per_cm3": 6.4, "volume_Å3_per_atom": 18.34, "magnetic_order": "none", "dimensions_of_bonding": 3, "is_polar": false, "nearest_neighbours_Å": {"Ru–As": 2.43, "Sr–F": 2.48}, "neighbours": {"Sr": "4 F at 2.48 Å and 4 As at 3.35 Å [SrF₄As₄ square antiprism]", "Ru": "4 As at 2.43 Å and 4 Ru at 2.92 Å [RuAs₄ tetrahedron, angles 106 to 116°]", "As": "4 Ru at 2.43 Å and 4 Sr at 3.35 Å", "F": "4 Sr at 2.48 Å"}, "shortest_distances_of_other_pairs_Å": {"Sr–Ru": 3.59}, "lowest_mixture_of_other_formulas": [{"formula": "SrRu2As2", "space_group": "I4/mmm", "share_of_atoms": 0.625, "formation_energy_eV_per_atom": -0.769, "structure_is_from": "the Materials Project"}, {"formula": "SrF2", "space_group": "Fm-3m", "share_of_atoms": 0.375, "formation_energy_eV_per_atom": -4.24, "structure_is_from": "the Materials Project"}], "energy_above_that_mixture_meV_per_atom": -38}, "notes_on_the_results": {"notes": ["Through its 4 As and 4 F, Sr shares faces with 4 Sr, edges with 4 Sr and 4 Ru, and corners with 4 Sr and 8 Ru. Through its 4 As, Ru shares edges with 4 Sr and 4 Ru, and corners with 8 Sr and 4 Ru (Ru–As–Ru 116°).", "The relaxed crystal is itself among the listed phases, one from Alexandria.", "No moments survive from a start with parallel spins.", "Its electrons could fill whole bands, but these overlap the next by at least 0.80 eV."]}, "run_times": {"relaxation_and_ground_state": ["The learned potential PET-MAD, first guess at the structure, which DFT may not use (8 atoms): 10 s on 4 vCPUs (Intel Xeon).", "r²SCAN single point, 4 runs (8 atoms): from 8 s (216 k-points, light settings) to 15 s (576 k-points) on 4 vCPUs (AMD EPYC), summing to 45 s.", "r²SCAN relaxation (8 atoms, 294 k-points, 5 steps): 20 s on 4 vCPUs (AMD EPYC).", "r²SCAN single point with band energies (8 atoms, 294 k-points, bands at 160 k-points): 18 s on 4 vCPUs (AMD EPYC).", "Together these used 6.2 vCPU-minutes."]}}